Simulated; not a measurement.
{"formula": "CH2ClI", "space_group": "Pna2_1", "property": "spin–orbit splittings at the band edges", "method": {"name": "r²SCAN with spin–orbit coupling", "program": "dft", "known_error": "In our tests on 11 semiconductors with no atom heavier than tellurium, r²SCAN's split-off energies were typically 5% under the measured ones (in Carrier and Wei, arXiv:cond-mat/0403409), while its gaps are usually too narrow, and its spin splittings have had only one test against measurement (Sakano et al., arXiv:1205.3005)."}, "notes": ["The bands, and so the gap, were made self-consistent with spin–orbit coupling, with no atom moved.", "Coordinates of k are in the reciprocal axes of the conventional cell.", "The remaining notes are on the crystal's structure and ground state.", "In a crystal of molecules, the gap in r²SCAN+rVV10 was typically 35 to 45% narrower than by G₀W₀ in our tests.", "With spin–orbit coupling a gap in r²SCAN+rVV10 is usually too narrow, so it needn't be nearer the real one than the gap without."], "structure": {"cell": {"a": 7.642, "b": 4.859, "c": 20.808}, "sites": [["C", "4a", 0.0592, -0.0008, 0], ["C", "4a", 0.2282, 0.0105, 0.1918], ["H", "4a", 0.0499, 0.1948, 0.0249], ["H", "4a", 0.1019, 0.0654, 0.2118], ["H", "4a", 0.1898, 0.9575, 0.9821], ["H", "4a", 0.2254, 0.8181, 0.1655], ["I", "4a", 0.1097, 0.9784, 0.4172], ["I", "4a", 0.0999, 0.4482, 0.7726], ["Cl", "4a", -0.0009, 0.7319, 0.0535], ["Cl", "4a", 0.2028, 0.7766, 0.6398]], "relaxed_in": "r²SCAN+rVV10", "starting_structure": "a measured one from the Crystallography Open Database"}, "values": {"r²SCAN_gap_without_the_coupling_eV": 3.86, "r²SCAN_gap_with_the_coupling_eV": 3.59, "valence_top_at": "near k = (0, 0.08, 0)", "conduction_bottom_at": "near k = (0.46, 0, 0)", "valence_spin_splitting_meV": 35, "valence_spin_splitting_coefficient_α_eV_Å": 0.29, "conduction_spin_splitting_meV": 20, "conduction_spin_splitting_coefficient_α_eV_Å": 0.29}, "ground_state": {"method": "r²SCAN+rVV10", "program": "dft", "energy_above_hull_meV_per_atom": 185, "magnetic_order": "none"}, "notes_on_the_results": {"notes": ["Without the coupling, neither edge is a threefold level that lies clear of the other bands, so no split-off energy is given.", "Spins at the valence edge: the band's two branches lie 35 meV apart. The edge lies 0.108 Å⁻¹ from Γ, where time reversal makes them meet, and 12 meV higher than the band there. Near Γ they part by 2αk, with a linear coefficient α of 0.29 eV Å along [0 1 0], 0.22 along [1 0 0], and next to nothing at right angles to both. The spins keep mostly to one axis, along [1 0 0]. Their component along it makes up 100% of their squared length, with each direction of k weighted by its splitting squared. But the spin–orbit field that splits the branches keeps less to one axis than the spins do, since they follow it more fully along some axes than along others. The field's share, which is the largest α² over the sum of α² along α's three principal axes, is 64%, and counts as the overall share. Rashba's pattern makes up 50% of the spins' squared length, with the same weights.", "Spins at the conduction edge: the band's two branches lie 20 meV apart. The edge lies 0.034 Å⁻¹ from the zone-boundary point k = (0.5, 0, 0), where time reversal makes them meet, and 6.4 meV lower than the band there. Near that point they part by 2αk, with a linear coefficient α of 0.29 eV Å along [1 0 0] and next to nothing across it. The spins keep mostly to one axis, along [0 1 0]. Their component along it makes up 100% of their squared length, with each direction of k weighted by its splitting squared. Rashba's pattern makes up 50% of the spins' squared length, with the same weights.", "The remaining notes are on the crystal's structure and ground state.", "Its volume ends 7% smaller than in the measured structure from which it began. The calculation leaves out thermal and zero-point expansion."]}, "run_times": {"this_property": ["r²SCAN single point (40 atoms, 18 k-points): 43 s on 4 vCPUs (Intel Xeon).", "r²SCAN single point (40 atoms, 48 k-points): 13 s on 16 vCPUs (AMD EPYC).", "r²SCAN single point with band energies, 3 runs (40 atoms, 18 k-points): from 19 s (bands at 26 k-points) to 46 s (bands at 22 k-points) on 16 vCPUs, summing to 86 s.", "r²SCAN+SOC single point with band energies (40 atoms, 18 k-points, with a search for the band edges over many further k-points): 4.3 min on 16 vCPUs (Intel Xeon).", "Together these used 98 vCPU-minutes."]}}